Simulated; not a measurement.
{"formula": "Tl6Br5F", "space_group": "C2/m", "property": "relaxed structure and formation energy", "method": {"name": "r²SCAN+rVV10", "program": "our DFT code"}, "notes": ["The values with spin–orbit coupling rest on a further run, with no atom moved. All the others leave it out. In our tests on six compounds, our DFT code and VASP differed by 0.01 eV per atom on average in the coupling's effect on the formation energy.", "The hull is built from a list of measured and predicted phases of these elements, in the same method. Most of those were relaxed by a learned potential and then loosely by DFT, which in a few left the potential's cell as it was.", "Without spin–orbit coupling, which lowers free atoms of Tl, Pb, Bi and Po, the cohesive energy is too high.", "A label such as Tl1 counts that element's sites, in the structure's order.", "The formation energy is relative to hcp Tl, solid Br₂ and F₂ molecules.", "Our list of phases has no other structure of this formula, so none was compared.", "Without spin–orbit coupling, the gap in r²SCAN+rVV10 of a halide of Tl or Pb is typically about 10% too narrow.", "With spin–orbit coupling a gap in r²SCAN+rVV10 is usually too narrow, so it needn't be nearer the real one than the gap without."], "structure": {"cell": {"a": 7.553, "b": 14.17, "c": 7.802, "beta": 112.74}, "sites": [["Tl", "4i", 0.3113, 0, 0.7404], ["Tl", "8j", 0.2165, 0.3487, 0.7229], ["Br", "2a", 0, 0, 0], ["Br", "4g", 0, 0.3051, 0], ["Br", "4h", 0, 0.1492, 0.5], ["F", "2d", 0, 0.5, 0.5]], "relaxed_in": "r²SCAN+rVV10", "before_relaxation": {"source": "a calculated one from the Alexandria database", "space_group": "C2/m", "cell": {"a": 8.049, "b": 14.108, "c": 8.134, "beta": 110.37}, "sites": [["Tl", "4i", 0.302, 0, 0.7067], ["Tl", "8j", 0.2412, 0.3435, 0.7439], ["Br", "2a", 0, 0, 0], ["Br", "4g", 0, 0.3211, 0], ["Br", "4h", 0, 0.1601, 0.5], ["F", "2d", 0, 0.5, 0.5]]}}, "values": {"formation_energy_eV_per_atom": -1.058, "energy_above_hull_meV_per_atom": 52, "cohesive_energy_eV_per_atom": 2.93, "band_gap_eV": 2.06, "gap_is_direct": true, "least_direct_gap_eV": 2.06, "density_g_per_cm3": 7.09, "volume_Å3_per_atom": 32.09, "magnetic_order": "none", "formation_energy_with_spin_orbit_eV_per_atom": -0.974, "band_gap_with_spin_orbit_eV": 1.85, "least_direct_gap_with_spin_orbit_eV": 1.86, "dimensions_of_bonding": 3, "is_polar": false, "nearest_neighbours_Å": {"Tl–F": 2.76, "Tl–Br": 3.18}, "neighbours": {"Tl1": "1 F at 2.76 Å and 5 Br (2 at 3.18, 2 at 3.40 and 1 at 3.65 Å) [TlFBr₅ octahedron, uneven bonds, angles 81 to 109°]", "Tl2": "1 F at 2.85 Å and 5 Br at 3.21 to 3.39 Å", "Br1": "6 Tl (4 at 3.21 and 2 at 3.65 Å)", "Br2": "6 Tl (4 at 3.23 and 2 at 3.40 Å)", "Br3": "6 Tl (2 at 3.18, 2 at 3.24 and 2 at 3.39 Å)", "F": "6 Tl (2 at 2.76 and 4 at 2.85 Å)"}, "shortest_distances_of_other_pairs_Å": {"Tl–Tl": 3.74}, "lowest_mixture_of_other_formulas": [{"formula": "TlBr", "space_group": "Pm-3m", "share_of_atoms": 0.833, "formation_energy_eV_per_atom": -0.954, "structure_is_from": "the Materials Project"}, {"formula": "TlF", "space_group": "Pbcm", "share_of_atoms": 0.167, "formation_energy_eV_per_atom": -1.889, "structure_is_from": "the Materials Project"}], "energy_above_that_mixture_meV_per_atom": 52}, "notes_on_the_results": {"notes": ["DFT reaches this structure both by itself and after a learned potential has taken the relaxation's first steps. No distortion of lower symmetry was looked for, except any that an order of spins or orbitals brings, so the crystal may be unstable against one.", "Through its 5 Br and 1 F, each Tl shares edges with 12 Tl, and corners with 6 Tl (Tl–F/Br–Tl 158 to 180°).", "No moments survive from a start with parallel spins.", "The band gap is direct, at Γ. The valence bands are as high at the zone-boundary point k = (0, 1, 0), to within 0.01 eV. Here k is in the reciprocal axes of the conventional cell."], "on_the_method": {"known_error": "On compounds with a large volume per atom in our tests, it missed measured formation enthalpies by 0.06 eV per atom and volumes by 1.7% on average. Its competing phases and elements may have used any of our builds. Put on one zero, their energies agreed within 0.13 meV per atom in nine of ten, but about one magnetic run in fifty ended in another state."}}, "run_times": {"relaxation_and_ground_state": ["The learned potential PET-MAD, first guess at the structure, which DFT may not use (12 atoms): 14 s on 4 vCPUs (AMD EPYC).", "Our DFT code, r²SCAN+rVV10 single point, 3 runs (12 atoms): from 13 s (20 k-points) to 24 s (3×3×3 k-mesh, spin-polarised) on 4 vCPUs (Intel Xeon), summing to 59 s.", "Our DFT code, r²SCAN+rVV10 relaxation, 4 runs (12 atoms): from 7 s (108 k-points, 2 steps) to 28 s (3×3×3 k-mesh, 9 steps) on 16 vCPUs (Intel Xeon), summing to 71 s.", "Our DFT code, r²SCAN+rVV10 single point with band energies (12 atoms, 3×3×3 k-mesh, bands at 80 k-points): 11 s on 16 vCPUs (Intel Xeon).", "Our DFT code, r²SCAN+rVV10 single point with band energies (12 atoms, 3×3×3 k-mesh, bands at 21 k-points): 15 s on 4 vCPUs (Intel Xeon).", "Our DFT code, r²SCAN+rVV10+SOC single point with band energies, 2 runs (12 atoms, 20 k-points): 15 s (bands at 8 k-points) and 22 s (with a search for the band edges over many further k-points) on 16 vCPUs (Intel Xeon).", "Together these used 38 vCPU-minutes."]}}